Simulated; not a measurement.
{"formula": "KNa5P2", "space_group": "Immm", "property": "refractive index and optical absorption", "method": {"name": "r²SCAN+rVV10 by independent particles, moved to HSE06's gap, without excitons, local fields, phonons or spin–orbit coupling", "program": "dft", "known_error": "In our tests on 54 crystals with direct gaps over 1.2 eV, it missed the refractive index measured below the gap by 3% on average, while Abbe numbers were about a quarter too high, and absorption near the edge was often only half the measured."}, "caution": "Some of these results are doubtful; see the notes after them.", "values": {"refractive_index_at_long_wavelengths": 2.67, "electronic_permittivity": 7.12, "refractive_index_at_589_nm": 2.72, "refractive_index_at_589_nm_by_polarisation": {"along a": 2.71, "along b": 2.64, "along c": 2.92}, "birefringence_at_long_wavelengths": 0.088, "birefringence_at_589_nm": 0.279, "abbe_number": null, "onset_of_direct_absorption_at_1_per_μm_eV": 0.61, "onset_above_band_gap_eV": 0.11, "onset_of_direct_absorption_at_10_per_μm_eV": 1.7, "direct_absorption_at_589_nm_per_μm": 18, "efficiency_of_an_ideal_solar_cell_0.5_μm_thick_by_direct_absorption_percent": 13.6}, "structure": {"cell": {"a": 4.822, "b": 8.737, "c": 10.917}, "sites": [["K", "2a", 0, 0, 0], ["Na", "2d", 0.5, 0, 0.5], ["Na", "8l", 0, 0.1762, 0.3025], ["P", "4j", 0.5, 0, 0.2489]], "relaxed_in": "r²SCAN+rVV10", "starting_structure": "a calculated one from the Alexandria database"}, "ground_state": {"method": "r²SCAN+rVV10", "program": "dft", "energy_above_hull_meV_per_atom": 63, "magnetic_order": "none"}, "notes_on_the_results": {"notes": ["Every transition is moved up by 0.22 eV, which makes the least direct gap 0.50 eV, as in HSE06. That is also its band gap.", "The transition across r²SCAN+rVV10's least direct gap, at Γ, is weak: its Kane energy 2|p|²/m is 0.92 eV, as a mean over polarisations (2.8 along a, 0.00 along b and 0.00 along c). The first transition at that point whose mean Kane energy is 1 eV or more lies 0.16 eV higher.", "Some polarisation reaches 1 per μm at 0.51 eV, and at 1.07 eV all of them do, a spread of 0.56 eV. By axis, it is first reached at 0.51 eV along a, 0.67 eV along b and 1.07 eV along c.", "Up to 7 eV, the mean ε₂, smoothed by 0.1 eV, has a peak of 6.9 at 3.3 eV.", "Light of 589 nm lies above the direct gap, so the index there is the real part of a complex one, which we haven't tested and which can change fast with the wavelength. The mean index rises by 0.0932 from 656 to 486 nm, for an Abbe number of 18.5, which doesn't count, since the crystal absorbs at or near those wavelengths.", "Sunlight (AM1.5G) offers 66.8 mA/cm² above the band gap of 0.50 eV, of which a film 500 nm thick on a mirror, with no reflection at its front, absorbs 62.6. With only the radiative loss of a perfect absorber with that gap, a film's efficiency would be 13.6%.", "The onsets share the error of HSE06's gap. In our tests on 27 semiconductors to which it gave under 1 eV, HSE06 missed the measured gap by 0.2 eV on average.", "The remaining notes are on the crystal's structure and ground state.", "In r²SCAN+rVV10, a gap as narrow as this crystal's is often half the real one, or less."]}, "run_times": {"this_property": ["HSE06 single point with band energies, 2 runs (8 atoms, 81 k-points): 16 s (bands at 4 k-points) and 23 s (bands at 5 k-points) on 16 vCPUs (Intel Xeon).", "r²SCAN+rVV10 single point with independent-particle optics (8 atoms, 144 k-points, 74 bands, k·p interpolation between the k-points): 27 s on 4 vCPUs (Intel Xeon).", "r²SCAN+rVV10 single point with independent-particle optics (8 atoms, 144 k-points, 1 k-point for the optics, 11 empty bands): 30 s on 4 vCPUs (Intel Xeon).", "Together these used 14 vCPU-minutes."]}}